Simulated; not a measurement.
{"property": "how strain changes a point defect's energies", "host": "rock-salt TiC", "formula": "TiC", "defect": "Ga on a site of Ti", "symbol": "Ga_Ti", "method": "Plane-wave PAW DFT, in a supercell of 128 sites with 6×6×6 k-points, Methfessel–Paxton smearing of 0.2 eV and the defect's own symmetry, at 0 K and without vibrations, dispersion or spin–orbit coupling. It started on that site and was rattled and relaxed, and no other site was searched. PBEsol relaxed the atoms to 0.005 eV/Å without strain, and to 0.01 at each strain of the series. r²SCAN and RPBE each moved the atoms again, without strain. Each method has its own lattice and elastic constants, and its cutoff's middle is 390 eV in PBEsol, 450 eV in r²SCAN and 390 eV in RPBE. Each relaxed cell was searched for lower electronic states of that symmetry. A strained one starts from the unstrained structure and magnetic order, so another form may come lower under strain. Dipoles come from the stress less the perfect supercell's, averaged over the defect's own symmetry.", "known_error": "On about 4×4×4 k-points the main method (PBEsol, or RPBE in Fe, Co and Ni) missed 63 measured volumes of solutes and vacancies in elemental metals by just over 25% of their mean size on average, with every clear sign right, which narrowly fails a mark that was set beforehand. It was worst in iron and for both vacancies that were checked, whose contractions came out about twice the measured ones. No compound was checked. The series' departures from straight lines depend on the k-mesh, and are unsure.", "definitions": "Strain and stress are positive in tension. The conventional cell's a lies along x and its b in the plane of x and y, and tensors are listed as xx, yy, zz, yz, xz and xy. The elastic dipole is minus the formation energy's slope in the strain, with the atoms' chemical potentials fixed. The relaxation volume is that energy's slope in the pressure, where 1 Å³ is 6.24 meV/GPa. It's the crystal's change of volume at a fixed number of sites. An atom's listed neighbours are only its nearest, and may leave out bonds that are over about a tenth longer. Under biaxial strain the crystal is a film on the named plane with a free face, and under uniaxial stress a bar along the named direction with free sides, both by linear elasticity.", "notes": [], "host_crystal": {"space_group": "Fm-3m", "a_b_c_Å": {"PBEsol": [4.293, 4.293, 4.293], "r²SCAN": [4.327, 4.327, 4.327], "RPBE": [4.359, 4.359, 4.359]}, "volume_per_atom_Å3": {"PBEsol": 9.89, "r²SCAN": 10.13, "RPBE": 10.36}, "bulk_modulus_GPa": {"PBEsol": 268, "r²SCAN": 263, "RPBE": 238}, "elastic_constants_in_PBEsol_GPa": {"C11": 556, "C12": 124, "C44": 173}}, "structure_in_PBEsol": {"point_group_within_0.04_Å": "m-3m", "in_words": "One Ga has 6 C at 2.19 Å, and lies on a site of Ti, which in the perfect crystal has 6 neighbours at a mean 2.15 Å.", "nearest_atoms_Å": ["Ga 0.00 0.00 0.00", "C 2.19 0.00 0.00", "C 0.00 0.00 -2.19", "C 0.00 0.00 2.19", "C 0.00 -2.19 0.00", "C 0.00 2.19 0.00", "C -2.19 0.00 0.00"]}, "Bader_charges_and_volumes_in_PBEsol": "Ga +1.35 e and 8.7 Å³; the perfect host's C -1.66 e and 11.8 Å³; the perfect host's Ti +1.66 e and 8.0 Å³", "elastic_dipole_eV": {"PBEsol": [2.5, 2.5, 2.5, 0.0, 0.0, 0.0], "r²SCAN": [2.2, 2.2, 2.2, 0.0, 0.0, 0.0], "RPBE": [2.6, 2.6, 2.6, 0.0, 0.0, 0.0]}, "relaxation_volume_Å3": {"PBEsol": 1.5, "r²SCAN": 1.3, "RPBE": 1.8}, "slopes_of_the_formation_energy": {"meV_per_%_of_biaxial_strain": {"(0 0 1)": {"PBEsol": -39, "r²SCAN": -33, "RPBE": -39}}, "meV_per_%_of_strain_under_uniaxial_stress": {"[1 0 0]": {"PBEsol": -16, "r²SCAN": -13, "RPBE": -16}}}, "agreement_of_the_methods": "Each of the defect's volumes and slopes has 3 methods. Of the 3 that aren't close to zero, they agree on every sign, and their range is a median 18% of the largest size.", "series_in_PBEsol": {"hydrostatic_pressure": {"volume_change_%": [-1.5, 0.0, 1.5], "pressure_GPa": [4.15, 0.0, -3.89], "defect": {"change_in_formation_energy_meV": [37, 0, -38], "mean_distance_from_Ga_to_its_6_nearest_C_Å": [2.176, 2.188, 2.2]}}, "biaxial_strain_on_(0 0 1)": {"strain_%": [-2.0, -1.0, 0.0, 1.0, 2.0], "stress_GPa": [-14.02, -6.61, 0.0, 5.9, 11.16], "volume_change_per_unit_strain": 1.55, "defect": {"change_in_formation_energy_meV": [48, 31, 0, -46, -109], "mean_distance_from_Ga_to_its_6_nearest_C_Å": [2.163, 2.175, 2.188, 2.2, 2.213]}}, "uniaxial_stress_along_[1 0 0]": {"strain_%": [-1.0, 0.0, 1.0], "stress_GPa": [-5.38, 0.0, 4.84], "volume_change_per_unit_strain": 0.64, "defect": {"change_in_formation_energy_meV": [11, 0, -20], "mean_distance_from_Ga_to_its_6_nearest_C_Å": [2.183, 2.188, 2.193]}}}, "run_times": ["PBEsol relaxation, in the DFT code (128 atoms): 20 s on 32 vCPUs (AMD EPYC).", "PBEsol relaxation and search for lower states of the perfect supercell, in the DFT code (128 atoms): 54 s on 32 vCPUs (AMD EPYC).", "PBEsol relaxation and search for lower states, in the DFT code (128 atoms): 318 s on 32 vCPUs (Intel Xeon).", "PBEsol relaxations and searches for lower states under strain of the perfect supercell, in the DFT code, 3 runs (128 atoms): 163 to 793 s each on 32 vCPUs (AMD EPYC).", "PBEsol relaxations and searches for lower states under strain, in the DFT code, 3 runs (128 atoms): 380 to 842 s each on 32 vCPUs (AMD EPYC, AMD EPYC 9755).", "r²SCAN relaxation and search for lower states of the perfect supercell, in the DFT code (128 atoms): 128 s on 32 vCPUs (AMD EPYC).", "r²SCAN relaxation and search for lower states, in the DFT code (128 atoms): 396 s on 32 vCPUs (Intel Xeon).", "RPBE relaxation and search for lower states of the perfect supercell, in the DFT code (128 atoms): 79 s on 32 vCPUs (AMD EPYC).", "RPBE relaxation and search for lower states, in the DFT code (128 atoms): 261 s on 32 vCPUs (Intel Xeon)."]}